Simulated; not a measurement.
{"formula": "Ag8Se6S", "space_group": "Pm-3", "property": "effective masses", "method": {"name": "r²SCAN+rVV10 without spin–orbit coupling or phonons, as the bare bands' conductivity masses, averaged over each edge's carriers at 300 K", "program": "The DFT code and BoltzTraP2 26.3.1"}, "notes": ["The distance to the next band is the least at one k-point, among the states within 0.1 eV of the edge.", "The remaining notes are on the crystal's structure and ground state.", "r²SCAN+rVV10 puts Cu's and Ag's filled d levels too high, so such a compound's gap is typically 0.6 to 1.1 eV too narrow, and can close."], "caution": "Some of these results are doubtful; see the notes after them.", "values": {"electron_mass_mₑ": 0.2, "electron_density_of_states_mass_mₑ": 0.39, "effective_density_of_conduction_states_at_300_K_per_cm3": 6.2e+18, "conduction_bottom_at": "X", "distance_to_the_next_conduction_band_eV": 1.49, "hole_mass_mₑ": 0.51, "hole_density_of_states_mass_mₑ": 2.2, "effective_density_of_valence_states_at_300_K_per_cm3": 8.4e+19, "valence_top_at": "X", "distance_to_the_next_valence_band_eV": 0.12}, "structure": {"cell": {"a": 7.115}, "sites": [["Ag", "8i", 0.2169, 0.2169, 0.2169], ["Se", "6f", 0.33, 0, 0.5], ["S", "1a", 0, 0, 0]], "relaxed_in": "r²SCAN+rVV10", "starting_structure": "a calculated one from the Alexandria database"}, "ground_state": {"method": "r²SCAN+rVV10", "program": "dft", "energy_above_hull_meV_per_atom": 92, "magnetic_order": "none"}, "notes_on_the_results": {"notes": ["The gap of these bands, 0.20 eV, is well under HSE06's with spin–orbit coupling, 0.80, so a light band's mass is probably too light."], "on_the_method": {"known_error": "These bands' gap is far from HSE06's, which our tests don't cover, and a light band's mass can then be off by a factor of two or more."}}, "run_times": {"this_property": ["r²SCAN+rVV10 single point with band energies (15 atoms, 54 k-points, bands at 15 k-points): 13 s on 4 vCPUs (Intel Xeon).", "r²SCAN+rVV10 single point with band energies, 5 runs (15 atoms, 54 k-points): from 14 s (bands at 74 k-points) to 75 s (bands at 320 k-points) on 16 vCPUs, summing to 3.1 min.", "BoltzTraP2, band interpolation and Boltzmann transport (15 atoms, 5 bands, 532 irreducible k-points): 6 s on 4 vCPUs (AMD EPYC).", "Together these used 51 vCPU-minutes."]}}